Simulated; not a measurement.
{"material": "amorphous Si₅₉N₃₆C₅ at 2.618 g/cm³", "nominal_atomic_percent": {"C": 5.0, "N": 36.0, "Si": 59.0}, "how_its_cells_were_made": "Learned potentials (NEPs) cooled 6 melts of about 100 atoms (starting temperature 3400 to 4100 K) at 7.4 to 35 K/ps, at the stated density. Of several coolings of each, the amorphous one of lowest energy was annealed by the learned potential PET-MAD. The amorphous ones were 3 from NEP89 and 3 from the NEP fitted to PBEsol. VASP, in r²SCAN+rVV10 without spin, then relaxed each glass's atoms at 0 K. Springs hindered gas molecules from forming while it was hot. The density is an input. So fast a quench leaves far more dangling bonds than a real film has, and the composition may really crystallise or unmix.", "cell": "Number 1 of 6. One cell's values scatter about the glass's.", "atoms_in_the_cell": {"C": 5, "N": 36, "Si": 59}, "structure": {"method": "A learned potential's quench, last relaxed in r²SCAN+rVV10 by our DFT code.", "cubic_cell_side_angstrom": 11.211, "positions_angstrom": {"C": [[4.69, 10.37, 2.78], [6.61, 10.9, 7.21], [2.71, 8.88, 10.25], [5.64, 4.26, 11.07], [3.01, 1.84, 3.58]], "N": [[2.83, 4.79, 9.81], [6.39, 9.06, 9.55], [4.72, 6.77, 9.47], [0.31, 5.04, 8.56], [6.48, 1.68, 9.35], [8.97, 8.38, 10.43], [9.58, 6.81, 1.58], [5.22, 4.07, 8.46], [9.31, 5.52, 10.31], [8.62, 10.89, 9.4], [4.27, 8.25, 4.9], [7.78, 7.24, 4.62], [7.05, 6.79, 11.15], [7.72, 4.84, 1.97], [2.47, 6.49, 0.68], [4.45, 1.65, 7.45], [3.12, 3.82, 1.29], [8.86, 1.56, 7.44], [2.75, 4.3, 7.18], [0.56, 4.55, 0.15], [3.93, 10.87, 5.54], [2.31, 6.96, 7.96], [1.75, 10.99, 0.81], [0.26, 7.24, 10.28], [0.89, 8.42, 1.53], [7.47, 4.55, 4.84], [1.84, 9.04, 6.14], [1.63, 4.34, 4.53], [10.61, 10.43, 2.46], [8.03, 2.39, 3.21], [5.8, 1.56, 4.88], [4.34, 1.65, 1.12], [5.48, 3.49, 2.85], [1.92, 10.28, 3.6], [4.33, 3.67, 5.49], [4.26, 8.98, 7.7]], "Si": [[8.06, 9.89, 6.47], [10.49, 8.53, 9.56], [8.46, 4.69, 8.98], [0.86, 1.09, 9.33], [2.73, 2.16, 1.68], [7.66, 0.78, 8.42], [5.21, 0.65, 6.24], [7.35, 10.92, 0.98], [10.59, 1.91, 7.75], [1.07, 10.05, 2.08], [3.47, 7.93, 8.89], [0.87, 1.37, 0.49], [9.7, 2.18, 2.68], [4.89, 0.01, 1.04], [4.24, 3.34, 7.22], [9.02, 0.71, 5.87], [9.84, 0.26, 1.26], [6.48, 5.54, 0.95], [2.27, 4.85, 0.22], [6.61, 10.33, 3.05], [10.95, 7.48, 2.5], [7.12, 3.86, 3.26], [6.8, 6.05, 5.49], [5.48, 10.02, 8.42], [4.57, 6.52, 4.93], [2.01, 5.25, 8.37], [1.32, 7.43, 6.6], [7.58, 6.47, 7.75], [4.8, 3.32, 1.2], [9.34, 5.28, 2.37], [10.33, 4.16, 7.63], [3.59, 9.28, 6.13], [0.89, 10.04, 5.02], [9.35, 8.11, 7.4], [3.06, 10.51, 10.86], [8.77, 6.91, 0.02], [6.34, 7.34, 9.6], [9.3, 4.61, 5.0], [1.4, 2.6, 4.29], [4.53, 5.07, 9.7], [10.16, 9.32, 3.78], [3.39, 11.2, 3.89], [7.36, 1.1, 4.2], [11.01, 5.56, 10.16], [7.81, 9.66, 10.35], [1.09, 5.42, 3.22], [1.61, 7.84, 0.03], [4.23, 8.56, 3.14], [11.14, 3.94, 1.7], [10.32, 10.88, 9.99], [5.14, 6.5, 2.61], [6.49, 3.4, 9.52], [2.99, 4.81, 5.54], [4.73, 0.95, 9.11], [0.18, 1.05, 5.64], [7.83, 8.95, 4.41], [9.39, 6.92, 5.33], [4.66, 2.67, 4.16], [2.88, 6.69, 2.36]]}}, "density": {"method": "It's an input.", "g_per_cm3": 2.62}, "pressure": {"method": "The static pressure at that density, in r²SCAN+rVV10 by our DFT code.", "known_error": "It was within 1.5 GPa of VASP's in 19 films. It depends on the quench, and isn't a prediction of a deposited film's stress.", "gpa": -2.3}, "thermal_conductivity": {"method": "Calculated by the harmonic theory of Allen and Feldman, in r²SCAN+rVV10 without spin, by our plane-wave PAW DFT code. That relaxed the cell's atoms again at its volume, to 0.003 eV/Å, and found its force constants by perturbation theory, at 500 eV and the k-point (¼, ¼, ¼). They were interpolated to 4×4×4 wavevectors. The long-ranged forces of the Born charges are left out in this cell, where the filled and empty levels at that k-point, which may be a defect's, lie within 0.5 eV, and the levels there are smeared by 0.05 eV. A mode's diffusivity sums its couplings to the others by the heat flux, and we gave that sum's delta function a Gaussian's standard deviation of 1.4 meV, which is four spacings of the lower half of the modes. The modes have Bose–Einstein statistics, and the structure is frozen at every temperature. Anharmonicity, the long free paths of sound waves, any electrons' heat and a film's interfaces are left out.", "known_error": "It failed its check, and can read far too low. For 17 films of silicon nitride, silicon and carbon at room temperature, it gave a median 0.7 of the measured value, and 0.4 to 1.0 for eight in ten. It told them apart no better than one constant does. Hydrogenated silicon came out at a third of the measured value, and a bulk diamond-like carbon at under a tenth. Three carbon films read 0.8 to 1.5 at room temperature, and 0.4 to 0.9 at 100 K.", "cautions": ["Some of these results are doubtful; see the notes after them."], "at_300_k_w_per_m_k": 0.895, "along_x_y_and_z_at_300_k_w_per_m_k": [0.885, 0.915, 0.885], "by_temperature_w_per_m_k": {"100 K": 0.416, "150 K": 0.616, "200 K": 0.748, "250 K": 0.836, "300 K": 0.895, "400 K": 0.967, "500 K": 1.01, "600 K": 1.03}, "notes_on_the_results": {"cautions": ["In this cell, halving or doubling the Gaussian changes the value at 100 K by 10%."]}}, "run_times": ["r²SCAN+rVV10 relaxation, perturbation theory and Allen–Feldman sums in our DFT code (100 atoms): 527 s on 16 vCPUs (AMD EPYC)."]}